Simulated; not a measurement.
{"formula": "Ta2V3Rh", "space_group": "P6_3/mmc", "property": "optical response and colour of a metal", "method": {"name": "r²SCAN", "program": "dft", "known_error": "In our tests on 21 metals, its reflectance near 633 nm missed the measured one by 4 percentage points in the median, but by 19 to 28 in copper, TiN and AuAl₂, and in an earlier test by 38 in VN."}, "notes": ["The spectrum is that of independent particles, without local fields or spin–orbit coupling. The free electrons' damping isn't calculated, but taken as 0.1 eV. The transitions between bands are smeared by 0.1 eV, and their lifetimes, which would smooth peaks and dips, are left out.", "A reflectance is a flat surface's at normal incidence, and the colour is that of its mirror reflection in daylight. They and ε are means over polarisations. The film is free-standing and has that mean ε, and the sunlight is AM1.5G. The sphere is far smaller than the wavelength, and a value for a range is a mean over photon energy.", "The lowest plasmon is taken as the first energy at which ε₁ rises through zero with an ε₂ under 2, or under 5 if that zero is sharp. The strongest peak of energy loss can lie far higher. Over 8 eV ε₁ often grazes zero, so the plasmon can be many eV wide, and another zero could have counted. Its energy hasn't been tested against measurement."], "structure": {"cell": {"a": 4.987, "c": 8.341}, "sites": [["Ta", "4f", "1/3", "2/3", 0.0578], ["V", "6h", 0.8279, 0.6558, 0.25], ["Rh", "2a", 0, 0, 0]], "relaxed_in": "r²SCAN", "starting_structure": "a guess, made by putting other elements into another crystal's structure, and relaxing or resizing it with learned potentials"}, "values": {"unscreened_plasma_energy_of_free_electrons_eV": 3.16, "least_unscreened_plasma_energy_over_polarisations_eV": 2.61, "polarisation_of_plasmon_and_onset": "along c", "lowest_plasmon_eV": 9.05, "interband_onset_eV": null, "reflectance_percent": {"450 nm": 61, "550 nm": 61, "633 nm": 60, "650 nm": 60}, "permittivity_at_633_nm": {"ε1": 1.9, "ε2": 33}, "interband_ε2": {"0.5 eV": 82, "0.75 eV": 52, "1 eV": 52, "1.25 eV": 41, "1.5 eV": 36, "2 eV": 32, "3 eV": 17, "5 eV": 15}, "colour_CIELAB": {"L*": 82, "a*": -1, "b*": 0, "C*": 1}, "sunlight_absorbed_by_an_opaque_piece_percent": 38, "daylight_through_a_10_nm_film_percent": 14, "width_of_hyperbolic_range_eV": 0.0, "absorption_of_a_small_sphere_in_water_um2_per_um3": {"400 to 700 nm": 11, "700 to 1350 nm": 3.6}, "mean_interband_ε2_from_800_to_2500_nm": 49}, "ground_state": {"method": "r²SCAN", "program": "dft", "energy_above_hull_meV_per_atom": 0, "magnetic_order": "none"}, "notes_on_the_results": {"notes": ["The free electrons' plasma energy is 3.16 eV (2.6 across c and 4.0 along c). The plasmon is given for light polarised along c, where the crystal conducts best. That polarisation's ε₁ first rises through zero at 0.85 eV, but with an ε₂ of 38 that is too damped to count as a plasmon. The lowest zero that is sharp, or has little loss, is the plasmon at 9.05 eV.", "Up to 8 eV, the mean ε₂ of the transitions between bands has a local peak of 18 at 4.4 eV. For light polarised along c, the ε₂ of the transitions between bands is already over 1 at 0.3 eV, the lowest energy that is looked at, so no onset is given. A clear window, in which it stays under 1 just above the plasmon, is looked for only where the plasmon lies under 5 eV.", "At 633 nm, depending on the polarisation, it reflects 62% across c and 57% along c, a contrast of 6 points by the unrounded values.", "The absorption of a small sphere of it in water has no strong, clear peak between 0.5 and 5 eV, but rises to 36 μm² per μm³ by 5 eV. The sphere's plasmon needs ε₁ near −3.5 and a small ε₂.", "From 0.69 eV to 0.84 eV, ε₁ is negative for one polarisation and positive for another, and that is the widest of several such stretches. But to count as hyperbolic it has to be larger in size than ε₂ in both, and no such range is 0.05 eV wide. Within that stretch it comes nearest at 0.78 eV, where ε is 8.6 + 61i across c and −5.6 + 39i along c."]}, "run_times": {"this_property": ["r²SCAN single point with independent-particle optics (12 atoms, 486 k-points, 199 bands, k·p interpolation between the k-points): 2.2 min on 4 vCPUs (AMD EPYC)."]}}